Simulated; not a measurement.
{"conductor": "Al (fcc)", "boundary": "Σ3 (111)[1-10] symmetric tilt boundary (the coherent twin)", "disorientation_deg": 60.0, "guest": "Ni", "series": ["The resistance that guests add to the Σ3 (111)[1-10] symmetric tilt boundary of Al (fcc)", "The resistance that Ni adds to conductors' grain boundaries"], "method": "Landauer transmission at zero bias between two semi-infinite perfect crystals, from plane-wave PAW DFT in our DFT code, in r²SCAN, PBEsol and LAK (the meta-GGA of Lebeda, Aschebrock and Kümmel), all on one structure. The junction's potential comes from a slab of 46 atoms, with about 15 Å or more of each crystal, k-points that span 38 Å or more, a Gaussian smearing of 0.1 eV and no search for lower electronic states. Each crystal's potential comes from a bulk run of its own. The plane waves fade out smoothly around 480 eV in r²SCAN, 360 eV in PBEsol and 570 eV in LAK. The conductance per area, G, is averaged over the electrons' energies at 300 K, with the atoms at rest, and is summed over 1,990 inequivalent k-points in r²SCAN, which the program refined. With G₁ and G₂ the perfect crystals' ballistic conductances, the specific resistance is 1/G − (1/G₁ + 1/G₂)/2, a formula that takes the arriving electrons' directions to be randomised. 1 fΩ m² is 10⁻¹⁵ Ω m². Those sizes and methods are of the cell with 7.24 guests per nm². The clean boundary has the same cutoffs, in its own repeat.", "structure_found_by": "The clean boundary is flat, ordered and at 0 K. 4,520 trials on interatomic potentials, ranked by the learned potential PET-MAD, proposed its forms. r²SCAN relaxed the best in a periodic bicrystal, whose boundaries are about 14 Å apart, and this is the lowest that ended soundly, or the simplest that ties with it. It was then set between two perfect crystals at r²SCAN's lattice, which were held at the offset of that bicrystal's grains, and r²SCAN relaxed the 21 Å between them again, in a slab with about 7 Å or more of each. At 1.21 guests per nm², a learned potential proposed the guest's sites, r²SCAN relaxed 5 of them, and the lowest sound one was taken. Each denser cell starts from that site in a smaller repeat, with no new search, so it needn't be the lowest form at its coverage, and whether it would form wasn't calculated. Every cell was relaxed as a bicrystal with guests at one of its two boundaries, whose grains could part and slide, and then between perfect crystals as the clean one was. The guests are an ordered array, and not a random one. The dilute guest had no moment over 0.1 μB, so no cell has spin.", "tests": "On 15 ordered grain boundaries in 11 conductors, 25 Å of each crystal in the slab changed the resistance by at most 0.5%. Relaxing a region about 10 Å thicker around each of those boundaries changed its resistance by at most 2%. As a second code, SIESTA with TBtrans repeated 200 of our smaller ordered boundaries in PBEsol, on the same structures and by the same formula. Of those, 95 had a guest, and 183 were drawn at random. It gave no result on 2 more. Our DFT code's whole resistance differed from SIESTA's by a median 1.3%, and by at most 20%. In seven null tests, in which the guest was the host's own atom in a shaken supercell, the resistance came within 1.5% of the clean boundary's, and our margin for a real change is twice that. Without the refined run, what the guests add in the main method moved by a median 0.2% of the clean boundary's resistance, and by at most 3%, in 51 cells of 19 cases. A null test at copper's coherent twin was then 3.6% off, so without that run the margin is 7% at a boundary that reflects under a tenth.", "lab_check": "We found no usable measurement of what a known amount of an impurity adds to a boundary's resistance. On elemental metals' clean boundaries this method missed its lab check, as in earlier studies, since real polycrystals resisted up to several times as much.", "the_dilute_site": {"about": "In r²SCAN, PBEsol and RPBE, on r²SCAN's structures, scaled to each method's lattice, at a fixed length and at 0 K. A negative energy favours the boundary over the guest's lowest site in the bulk. In 20 tests, twice the area moved such an energy by about 0.04 eV on average (3 to 6% of the mean size), and by 0.2 eV at most. The lab check above isn't of these energies.", "sort": "in place of Al", "distance_from_the_boundary's_plane_A": 0.01, "segregation_energy_eV": {"r²SCAN": 0.0, "PBEsol": -0.01, "RPBE": 0.0}}, "by_coverage": [{"guests_per_nm2": 1.21, "guests'_spacing_along_their_rows_and_between_those_A": [9.8, 8.4], "doubts": ["Some of these results are doubtful; see the notes after them."], "results": {"r²SCAN": {"specific_resistance_fOhm_m2": 0.143, "conductance_per_fOhm_m2": 1.166, "perfect_crystal's_ballistic_conductance_per_fOhm_m2": 1.4, "percent_of_channels_reflected": 16.6, "program's_estimate_of_the_k_sum's_error_in_the_conductance_percent": 0.5}, "PBEsol": {"specific_resistance_fOhm_m2": 0.144, "conductance_per_fOhm_m2": 1.215, "perfect_crystal's_ballistic_conductance_per_fOhm_m2": 1.47, "percent_of_channels_reflected": 17.5, "program's_estimate_of_the_k_sum's_error_in_the_conductance_percent": 0.5}, "LAK": {"specific_resistance_fOhm_m2": 0.142, "conductance_per_fOhm_m2": 1.148, "perfect_crystal's_ballistic_conductance_per_fOhm_m2": 1.37, "percent_of_channels_reflected": 16.3, "program's_estimate_of_the_k_sum's_error_in_the_conductance_percent": 0.5}}, "clean_boundary's_specific_resistance_fOhm_m2": {"r²SCAN": 0.136, "PBEsol": 0.132, "LAK": 0.134}, "added_resistance_fOhm_m2": {"r²SCAN": 0.007, "PBEsol": 0.012, "LAK": 0.008}, "added_as_percent_of_the_clean": {"r²SCAN": 5, "PBEsol": 9, "LAK": 6}, "agreement": "All 3 methods with a value have it raise the resistance, by 5% to 9%.", "in_r²SCAN": {"guest's_neighbours_within_1.25_times_its_shortest_bonds_A": {"Al": [2.75, 2.75, 2.75, 2.75, 2.75, 2.75, 2.75, 2.75, 2.75, 2.75, 2.75, 2.75]}, "widening_over_the_clean_boundary_A": -0.02, "grains'_slide_from_the_start_A": 0.0, "largest_change_in_a_distance_under_3.5_A_from_the_start_A": 0.01, "guest's_Bader_charge_e": "left out, as the program doubted its basins"}, "notes_on_the_results": {"doubts": ["In r²SCAN and PBEsol and LAK this cell or the clean one lacks the second, refined self-consistent run, so their difference is less sure."]}}, {"guests_per_nm2": 2.89, "guests'_spacing_along_their_rows_and_between_those_A": [4.9, 7.1], "doubts": ["Some of these results are doubtful; see the notes after them."], "results": {"r²SCAN": {"specific_resistance_fOhm_m2": 0.213, "conductance_per_fOhm_m2": 1.077, "perfect_crystal's_ballistic_conductance_per_fOhm_m2": 1.4, "percent_of_channels_reflected": 22.9, "program's_estimate_of_the_k_sum's_error_in_the_conductance_percent": 0.6}, "PBEsol": {"specific_resistance_fOhm_m2": 0.209, "conductance_per_fOhm_m2": 1.126, "perfect_crystal's_ballistic_conductance_per_fOhm_m2": 1.47, "percent_of_channels_reflected": 23.5, "program's_estimate_of_the_k_sum's_error_in_the_conductance_percent": 0.5}, "LAK": {"specific_resistance_fOhm_m2": 0.217, "conductance_per_fOhm_m2": 1.057, "perfect_crystal's_ballistic_conductance_per_fOhm_m2": 1.37, "percent_of_channels_reflected": 22.9, "program's_estimate_of_the_k_sum's_error_in_the_conductance_percent": 0.5}}, "clean_boundary's_specific_resistance_fOhm_m2": {"r²SCAN": 0.136, "PBEsol": 0.132, "LAK": 0.134}, "added_resistance_fOhm_m2": {"r²SCAN": 0.077, "PBEsol": 0.077, "LAK": 0.082}, "added_as_percent_of_the_clean": {"r²SCAN": 57, "PBEsol": 59, "LAK": 61}, "agreement": "All 3 methods with a value have it raise the resistance, by 57% to 61%.", "in_r²SCAN": {"guest's_neighbours_within_1.25_times_its_shortest_bonds_A": {"Al": [2.69, 2.69, 2.73, 2.73, 2.73, 2.73, 2.75, 2.75, 2.77, 2.77, 2.85, 2.85]}, "widening_over_the_clean_boundary_A": -0.08, "grains'_slide_from_the_start_A": 0.0, "largest_change_in_a_distance_under_3.5_A_from_the_start_A": 0.18, "guest's_Bader_charge_e": "left out, as the program doubted its basins"}, "notes_on_the_results": {"doubts": ["In r²SCAN and PBEsol and LAK this cell or the clean one lacks the second, refined self-consistent run, so their difference is less sure."]}}, {"guests_per_nm2": 7.24, "guests'_spacing_along_their_rows_and_between_those_A": [2.8, 4.9], "doubts": ["Some of these results are doubtful; see the notes after them."], "results": {"r²SCAN": {"specific_resistance_fOhm_m2": 0.46, "conductance_per_fOhm_m2": 0.8505, "perfect_crystal's_ballistic_conductance_per_fOhm_m2": 1.4, "percent_of_channels_reflected": 39.1, "program's_estimate_of_the_k_sum's_error_in_the_conductance_percent": 0.5}, "PBEsol": {"specific_resistance_fOhm_m2": 0.444, "conductance_per_fOhm_m2": 0.8894, "perfect_crystal's_ballistic_conductance_per_fOhm_m2": 1.47, "percent_of_channels_reflected": 39.5, "program's_estimate_of_the_k_sum's_error_in_the_conductance_percent": 0.5}, "LAK": {"specific_resistance_fOhm_m2": 0.479, "conductance_per_fOhm_m2": 0.8268, "perfect_crystal's_ballistic_conductance_per_fOhm_m2": 1.37, "percent_of_channels_reflected": 39.6, "program's_estimate_of_the_k_sum's_error_in_the_conductance_percent": 0.5}}, "clean_boundary's_specific_resistance_fOhm_m2": {"r²SCAN": 0.136, "PBEsol": 0.132, "LAK": 0.134}, "added_resistance_fOhm_m2": {"r²SCAN": 0.324, "PBEsol": 0.312, "LAK": 0.344}, "added_as_percent_of_the_clean": {"r²SCAN": 239, "PBEsol": 237, "LAK": 256}, "agreement": "All 3 methods with a value have it raise the resistance, by 237% to 256%.", "in_r²SCAN": {"guest's_neighbours_within_1.25_times_its_shortest_bonds_A": {"Al": [2.54, 2.54, 2.57, 2.57, 2.57, 2.57, 2.65, 2.65, 3.12, 3.12], "Ni": [2.82, 2.82]}, "widening_over_the_clean_boundary_A": -0.35, "grains'_slide_from_the_start_A": 0.0, "largest_change_in_a_distance_under_3.5_A_from_the_start_A": 0.27, "guest's_Bader_charge_e": "left out, as the program doubted its basins"}, "notes_on_the_results": {"doubts": ["In r²SCAN and PBEsol and LAK this cell or the clean one lacks the second, refined self-consistent run, so their difference is less sure."]}}], "the_boundary": {"about": "In r²SCAN, for the clean boundary in the periodic bicrystal. A bond joins atoms within 3.41 Å. An atom is disturbed if its neighbours lie, as a root mean square, over a tenth of the shortest bond from their places in either grain. So small an energy is sensitive to the k-points. ", "lattice_constants_A": [3.995, 3.995, 3.995], "energy_J_m2": 0.067, "excess_volume_A3_per_A2": 0.03, "repeat's_area_A2": 6.9, "the_boundary's_plane_is": "a mirror", "disturbed_atoms_per_nm2": 14.5, "net_bonds_missing_per_nm2": 0.0, "shortest_distances_A": {"bicrystal": {"Al–Al": 2.82}, "bulk": {"Al–Al": 2.82}}}, "structure_at_7.24_guests_per_nm2": {"guest's_place_among_the_atoms_between_counted_from_0": 9, "repeat_in_the_plane_A": [[2.8246, 0.0, 0.0], [0.0, 4.8924, 0.0]], "lower_crystal": {"fills_the_heights_below_A": 3.514, "vectors_A": [[1.4123, -2.4462, 0.0], [2.8246, 0.0, 0.0], [1.4123, -0.8154, 2.3063]], "atoms_A": [["Al", 0.711, 1.23, 6.974]]}, "atoms_between_A": [["Al", 2.123, 2.045, 4.68], ["Al", 0.711, 4.489, 4.68], ["Al", 0.711, 1.233, 6.989], ["Al", 2.123, 3.673, 7.005], ["Al", 2.123, 0.428, 9.285], ["Al", 0.711, 2.838, 9.321], ["Al", 0.711, 4.528, 11.507], ["Al", 2.123, 2.025, 11.749], ["Al", 2.123, 3.907, 13.7], ["Ni", 0.71, 1.127, 13.7], ["Al", 2.123, 2.025, 15.651], ["Al", 0.71, 4.529, 15.893], ["Al", 0.71, 2.839, 18.079], ["Al", 2.122, 0.428, 18.115], ["Al", 2.122, 3.674, 20.395], ["Al", 0.71, 1.234, 20.411], ["Al", 2.122, 2.046, 22.72], ["Al", 0.71, 4.49, 22.72]], "upper_crystal": {"fills_the_heights_above_A": 23.886, "vectors_A": [[-1.4123, 2.4462, 0.0], [-2.8246, 0.0, 0.0], [-1.4123, 0.8154, 2.3063]], "atoms_A": [["Al", 0.71, 1.231, 20.426]]}}, "notes_on_the_results": {"doubts": ["In r²SCAN the guest hardly binds to this boundary, if at all, so it wouldn't gather there. Its site lies 0.0 Å from the plane."]}, "run_times": ["r²SCAN relaxation between two leads, in our DFT code, 2 runs (15 to 30 atoms): 4 to 24 s each on 16 vCPUs (AMD EPYC, AMD EPYC 9755).", "r²SCAN relaxation of a bicrystal and its third vector, in our DFT code, 2 runs (144 atoms): 8 to 10 s each on one H100.", "r²SCAN relaxation between two leads, in our DFT code, 2 runs (75 to 180 atoms): 24 to 54 s each on 32 vCPUs (AMD EPYC).", "r²SCAN transmission in our DFT code, 2 runs (115 to 276 atoms): 90 to 304 s each on one H100.", "PBEsol transmission in our DFT code, 2 runs (115 to 276 atoms): 72 to 183 s each on one H100.", "LAK transmission in our DFT code (276 atoms): 21,529 s on 32 vCPUs (AMD EPYC).", "r²SCAN transmission in our DFT code, 2 runs (23 to 46 atoms): 53 to 402 s each on 16 vCPUs (AMD EPYC, AMD EPYC 9755).", "PBEsol transmission in our DFT code, 2 runs (23 to 46 atoms): 46 to 490 s each on 16 vCPUs (AMD EPYC 9755, Intel Xeon).", "LAK transmission in our DFT code, 2 runs (23 to 46 atoms): 64 to 800 s each on 16 vCPUs (AMD EPYC 9755, Intel Xeon 6975P-C).", "r²SCAN relaxation of a bicrystal and its third vector, in our DFT code, 4 runs (24 to 60 atoms): 10 to 66 s each on 16 vCPUs (AMD EPYC 9755, Intel Xeon).", "LAK transmission in our DFT code (115 atoms): 98 s on one H100."]}